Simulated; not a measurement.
{"material": "amorphous Ca₀.₈Ta₀.₂O₁.₃ on GaN", "family": "amorphous insulators on GaN and silicon carbide", "design": {"channel": "GaN", "host": "Ca", "guest": "Ta", "share": 0.2, "nitrogen": 0}, "what": "one periodic stack of amorphous Ca₀.₈Ta₀.₂O₁.₃ and GaN(0001), with two interfaces", "formula": "Ca40Ga120Ta10H18N120O74", "method": "Quenched from the melt with the learned potential PET-MAD, and partly relaxed in r²SCAN with the channel's inner planes held. The barriers use this stack's line-up, HSE06 edges for the channel, and dielectric-dependent PBE0 edges for the vibrating glass. The channel is two mirrored halves, whose backs are capped with hydrogen and face each other across a gap.", "check_against_measurements": {"summary": "Barriers for holes were compared with 18 photoemission values from three groups, mostly of simple oxides on GaN. A change of insulator within one group's values was 0.63 eV off, against 1.03 eV for predicting no change, but among the metal oxides alone it was hardly better than predicting no change. Barriers for electrons failed the same check (1.6 eV off, no better than no change), and oxynitrides, the interface's own dipole and the other properties are unchecked.", "properties": {"barrier for holes": {"bar": "missed, with an error in a change of 0.63 eV, where 0.5 was allowed and predicting no change gives 1.03", "least_change_taken_as_resolved": "0.65 eV"}}, "failed": {"barrier for electrons": "an error in a change of 1.63 eV, against a bar of 0.50 and 1.60 for predicting no change"}}, "known_limit": "Against 12 measured cases on GaN and SiC, ten of this method's conduction edges were within about 0.8 eV, as often high as low. MgO's was about 3 eV too low, and that of an oxide of Al and Ti 1.5 eV too high. So a change in the barrier for electrons between insulators was no better than predicting none.", "caveats": ["By our own rule, a cell is partly crystallised if its cations' strongest Bragg peak is over half a perfect crystal's. Glassy ones have 0.15 to 0.4 of it, and some lie between.", "The hybrid's gaps of these glasses can miss those of real films by about 2 eV either way. Silica's is 9.9 eV against a measured 8.9 (Afanas'ev and Stesmans, 2000), and MgO's barriers on GaN are 2.3 eV for holes and 0.1 for electrons, against a measured 1.2 and 2.8 (Supardan and colleagues, 2019)."], "quench_ps": 13.8, "partly_crystallised": false, "strongest_bragg_peak_of_the_cations": 0.34, "barriers_ev": {"electrons": 2.021, "holes": 0.314}, "r2scan_gap_at_one_k_point_ev": 1.885, "largest_force_left_ev_angstrom": 0.606, "structure_from_learned_potential": {"lattice_angstrom": [[9.567, 5.524, 0.0], [-9.567, 5.524, 0.0], [0.0, 0.0, 50.318]], "sites_fractional": [["Ga", 0.9992, 0.498, 0.5525], ["Ga", 0.1739, 0.8511, 0.5598], ["Ga", 0.981, 0.986, 0.5589], ["Ga", 0.1801, 0.3256, 0.5591], ["Ga", 0.3163, 0.6561, 0.5594], ["Ga", 0.3339, 0.1668, 0.5527], ["Ga", 0.5082, 0.5187, 0.5586], ["Ga", 0.6681, 0.8331, 0.5525], ["Ga", 0.5129, 0.992, 0.5593], ["Ga", 0.6479, 0.3201, 0.5593], ["Ga", 0.8484, 0.6602, 0.5592], ["Ga", 0.8411, 0.1846, 0.5589], ["N", 0.1613, 0.6742, 0.5452], ["N", 0.3483, 0.0051, 0.5451], ["N", 0.1578, 0.1511, 0.5447], ["N", 0.3341, 0.5005, 0.5453], ["N", 0.4922, 0.8184, 0.5447], ["N", 0.495, 0.3422, 0.5447], ["N", 0.6832, 0.6722, 0.5447], ["N", 0.8285, 0.0084, 0.5446], ["N", 0.6668, 0.1657, 0.5452], ["N", 0.8241, 0.4845, 0.5449], ["N", 0.0016, 0.8328, 0.545], ["N", 0.0161, 0.3384, 0.5446], ["Ga", 0.1674, 0.6691, 0.5059], ["Ga", 0.3352, 0.9993, 0.5059], ["Ga", 0.1643, 0.1647, 0.5057], ["Ga", 0.3333, 0.5001, 0.5066], ["Ga", 0.4978, 0.8315, 0.5057], ["Ga", 0.5007, 0.3357, 0.5057], ["Ga", 0.6689, 0.6662, 0.5056], ["Ga", 0.8341, 0.0024, 0.5056], ["Ga", 0.6666, 0.1665, 0.5066], ["Ga", 0.8308, 0.498, 0.5057], ["Ga", 0.0004, 0.8333, 0.5065], ["Ga", 0.0021, 0.3327, 0.5056], ["N", 0.0, 0.5, 0.4933], ["N", 0.1667, 0.8333, 0.4933], ["N", 0.0, 0.0, 0.4933], ["N", 0.1667, 0.3333, 0.4933], ["N", 0.3333, 0.6667, 0.4933], ["N", 0.3333, 0.1667, 0.4933], ["N", 0.5, 0.5, 0.4933], ["N", 0.6667, 0.8333, 0.4933], ["N", 0.5, 0.0, 0.4933], ["N", 0.6667, 0.3333, 0.4933], ["N", 0.8333, 0.6667, 0.4933], ["N", 0.8333, 0.1667, 0.4933], ["Ga", 0.0, 0.5, 0.4544], ["Ga", 0.1667, 0.8333, 0.4544], ["Ga", 0.0, 0.0, 0.4544], ["Ga", 0.1667, 0.3333, 0.4544], ["Ga", 0.3333, 0.6667, 0.4544], ["Ga", 0.3333, 0.1667, 0.4544], ["Ga", 0.5, 0.5, 0.4544], ["Ga", 0.6667, 0.8333, 0.4544], ["Ga", 0.5, 0.0, 0.4544], ["Ga", 0.6667, 0.3333, 0.4544], ["Ga", 0.8333, 0.6667, 0.4544], ["Ga", 0.8333, 0.1667, 0.4544], ["N", 0.1667, 0.6667, 0.4417], ["N", 0.3333, 1.0, 0.4417], ["N", 0.1667, 0.1667, 0.4417], ["N", 0.3333, 0.5, 0.4417], ["N", 0.5, 0.8333, 0.4417], ["N", 0.5, 0.3333, 0.4417], ["N", 0.6667, 0.6667, 0.4417], ["N", 0.8333, 1.0, 0.4417], ["N", 0.6667, 0.1667, 0.4417], ["N", 0.8333, 0.5, 0.4417], ["N", 0.0, 0.8333, 0.4417], ["N", 1.0, 0.3333, 0.4417], ["Ga", 0.1667, 0.6667, 0.4028], ["Ga", 0.3333, 1.0, 0.4028], ["Ga", 0.1667, 0.1667, 0.4028], ["Ga", 0.3333, 0.5, 0.4028], ["Ga", 0.5, 0.8333, 0.4028], ["Ga", 0.5, 0.3333, 0.4028], ["Ga", 0.6667, 0.6667, 0.4028], ["Ga", 0.8333, 1.0, 0.4028], ["Ga", 0.6667, 0.1667, 0.4028], ["Ga", 0.8333, 0.5, 0.4028], ["Ga", 0.0, 0.8333, 0.4028], ["Ga", 1.0, 0.3333, 0.4028], ["N", 0.0, 0.5, 0.39], ["N", 0.1667, 0.8333, 0.39], ["N", 0.0, 0.0, 0.39], ["N", 0.1667, 0.3333, 0.39], ["N", 0.3333, 0.6667, 0.39], ["N", 0.3333, 0.1667, 0.39], ["N", 0.5, 0.5, 0.39], ["N", 0.6667, 0.8333, 0.39], ["N", 0.5, 0.0, 0.39], ["N", 0.6667, 0.3333, 0.39], ["N", 0.8333, 0.6667, 0.39], ["N", 0.8333, 0.1667, 0.39], ["Ga", 0.0, 0.5, 0.3511], ["Ga", 0.1667, 0.8333, 0.3511], ["Ga", 0.0, 0.0, 0.3511], ["Ga", 0.1667, 0.3333, 0.3511], ["Ga", 0.3333, 0.6667, 0.3511], ["Ga", 0.3333, 0.1667, 0.3511], ["Ga", 0.5, 0.5, 0.3511], ["Ga", 0.6667, 0.8333, 0.3511], ["Ga", 0.5, 0.0, 0.3511], ["Ga", 0.6667, 0.3333, 0.3511], ["Ga", 0.8333, 0.6667, 0.3511], ["Ga", 0.8333, 0.1667, 0.3511], ["N", 0.1667, 0.6667, 0.3384], ["N", 0.3333, 1.0, 0.3384], ["N", 0.1667, 0.1667, 0.3384], ["N", 0.3333, 0.5, 0.3384], ["N", 0.5, 0.8333, 0.3384], ["N", 0.5, 0.3333, 0.3384], ["N", 0.6667, 0.6667, 0.3384], ["N", 0.8333, 1.0, 0.3384], ["N", 0.6667, 0.1667, 0.3384], ["N", 0.8333, 0.5, 0.3384], ["N", 0.0, 0.8333, 0.3384], ["N", 1.0, 0.3333, 0.3384], ["H", 0.3333, 1.0, 0.3182], ["H", 0.1667, 0.1667, 0.3182], ["H", 0.3333, 0.5, 0.3182], ["H", 0.5, 0.8333, 0.3182], ["H", 0.6667, 0.6667, 0.3182], ["H", 0.6667, 0.1667, 0.3182], ["H", 0.8333, 0.5, 0.3182], ["H", 0.0, 0.8333, 0.3182], ["H", 1.0, 0.3333, 0.3182], ["Ga", 0.9958, 0.4954, 0.0014], ["Ga", 0.1652, 0.8321, 0.999], ["Ga", 0.9998, 0.998, 0.0005], ["Ga", 0.1683, 0.3348, 0.0003], ["Ga", 0.3305, 0.6656, 0.003], ["Ga", 0.3312, 0.1625, 0.9994], ["Ga", 0.5005, 0.5005, 0.0001], ["Ga", 0.6657, 0.8347, 0.9997], ["Ga", 0.4999, 0.0006, 0.9996], ["Ga", 0.6667, 0.3303, 0.9981], ["Ga", 0.8348, 0.6649, 0.9995], ["Ga", 0.8322, 0.1628, 0.9994], ["N", 0.1619, 0.6649, 0.0132], ["N", 0.33, 0.9968, 0.0126], ["N", 0.1669, 0.1663, 0.0121], ["N", 0.3351, 0.4997, 0.0137], ["N", 0.4989, 0.8339, 0.0129], ["N", 0.4992, 0.3318, 0.0114], ["N", 0.6675, 0.6669, 0.0119], ["N", 0.8344, 0.9989, 0.0133], ["N", 0.6677, 0.1665, 0.0123], ["N", 0.8287, 0.4952, 0.0129], ["N", 0.0003, 0.8324, 0.0125], ["N", 0.9994, 0.3306, 0.0126], ["Ga", 0.1656, 0.6669, 0.0519], ["Ga", 0.3327, 0.9993, 0.0513], ["Ga", 0.1669, 0.1665, 0.0513], ["Ga", 0.3338, 0.4995, 0.0521], ["Ga", 0.5008, 0.8344, 0.0517], ["Ga", 0.5003, 0.333, 0.0509], ["Ga", 0.6671, 0.6671, 0.0511], ["Ga", 0.8336, 0.0002, 0.0516], ["Ga", 0.6672, 0.1671, 0.0511], ["Ga", 0.832, 0.4989, 0.0515], ["Ga", 0.0003, 0.8332, 0.0514], ["Ga", 0.9997, 0.3326, 0.0515], ["N", 0.0, 0.5, 0.0643], ["N", 0.1667, 0.8333, 0.0643], ["N", 0.0, 0.0, 0.0643], ["N", 0.1667, 0.3333, 0.0643], ["N", 0.3333, 0.6667, 0.0643], ["N", 0.3333, 0.1667, 0.0643], ["N", 0.5, 0.5, 0.0643], ["N", 0.6667, 0.8333, 0.0643], ["N", 0.5, 0.0, 0.0643], ["N", 0.6667, 0.3333, 0.0643], ["N", 0.8333, 0.6667, 0.0643], ["N", 0.8333, 0.1667, 0.0643], ["Ga", 0.0, 0.5, 0.1032], ["Ga", 0.1667, 0.8333, 0.1032], ["Ga", 0.0, 0.0, 0.1032], ["Ga", 0.1667, 0.3333, 0.1032], ["Ga", 0.3333, 0.6667, 0.1032], ["Ga", 0.3333, 0.1667, 0.1032], ["Ga", 0.5, 0.5, 0.1032], ["Ga", 0.6667, 0.8333, 0.1032], ["Ga", 0.5, 0.0, 0.1032], ["Ga", 0.6667, 0.3333, 0.1032], ["Ga", 0.8333, 0.6667, 0.1032], ["Ga", 0.8333, 0.1667, 0.1032], ["N", 0.1667, 0.6667, 0.116], ["N", 0.3333, 1.0, 0.116], ["N", 0.1667, 0.1667, 0.116], ["N", 0.3333, 0.5, 0.116], ["N", 0.5, 0.8333, 0.116], ["N", 0.5, 0.3333, 0.116], ["N", 0.6667, 0.6667, 0.116], ["N", 0.8333, 1.0, 0.116], ["N", 0.6667, 0.1667, 0.116], ["N", 0.8333, 0.5, 0.116], ["N", 0.0, 0.8333, 0.116], ["N", 1.0, 0.3333, 0.116], ["Ga", 0.1667, 0.6667, 0.1548], ["Ga", 0.3333, 1.0, 0.1548], ["Ga", 0.1667, 0.1667, 0.1548], ["Ga", 0.3333, 0.5, 0.1548], ["Ga", 0.5, 0.8333, 0.1548], ["Ga", 0.5, 0.3333, 0.1548], ["Ga", 0.6667, 0.6667, 0.1548], ["Ga", 0.8333, 1.0, 0.1548], ["Ga", 0.6667, 0.1667, 0.1548], ["Ga", 0.8333, 0.5, 0.1548], ["Ga", 0.0, 0.8333, 0.1548], ["Ga", 1.0, 0.3333, 0.1548], ["N", 0.0, 0.5, 0.1676], ["N", 0.1667, 0.8333, 0.1676], ["N", 0.0, 0.0, 0.1676], ["N", 0.1667, 0.3333, 0.1676], ["N", 0.3333, 0.6667, 0.1676], ["N", 0.3333, 0.1667, 0.1676], ["N", 0.5, 0.5, 0.1676], ["N", 0.6667, 0.8333, 0.1676], ["N", 0.5, 0.0, 0.1676], ["N", 0.6667, 0.3333, 0.1676], ["N", 0.8333, 0.6667, 0.1676], ["N", 0.8333, 0.1667, 0.1676], ["Ga", 0.0, 0.5, 0.2065], ["Ga", 0.1667, 0.8333, 0.2065], ["Ga", 0.0, 0.0, 0.2065], ["Ga", 0.1667, 0.3333, 0.2065], ["Ga", 0.3333, 0.6667, 0.2065], ["Ga", 0.3333, 0.1667, 0.2065], ["Ga", 0.5, 0.5, 0.2065], ["Ga", 0.6667, 0.8333, 0.2065], ["Ga", 0.5, 0.0, 0.2065], ["Ga", 0.6667, 0.3333, 0.2065], ["Ga", 0.8333, 0.6667, 0.2065], ["Ga", 0.8333, 0.1667, 0.2065], ["N", 0.1667, 0.6667, 0.2192], ["N", 0.3333, 1.0, 0.2192], ["N", 0.1667, 0.1667, 0.2192], ["N", 0.3333, 0.5, 0.2192], ["N", 0.5, 0.8333, 0.2192], ["N", 0.5, 0.3333, 0.2192], ["N", 0.6667, 0.6667, 0.2192], ["N", 0.8333, 1.0, 0.2192], ["N", 0.6667, 0.1667, 0.2192], ["N", 0.8333, 0.5, 0.2192], ["N", 0.0, 0.8333, 0.2192], ["N", 1.0, 0.3333, 0.2192], ["H", 0.3333, 1.0, 0.2395], ["H", 0.1667, 0.1667, 0.2395], ["H", 0.3333, 0.5, 0.2395], ["H", 0.5, 0.8333, 0.2395], ["H", 0.6667, 0.6667, 0.2395], ["H", 0.6667, 0.1667, 0.2395], ["H", 0.8333, 0.5, 0.2395], ["H", 0.0, 0.8333, 0.2395], ["H", 1.0, 0.3333, 0.2395], ["O", 0.6696, 0.1724, 0.8474], ["O", 0.4409, 0.6827, 0.9201], ["O", 0.7568, 0.0682, 0.6997], ["O", 0.0085, 0.4837, 0.6394], ["Ca", 0.093, 0.2776, 0.7491], ["O", 0.3141, 0.651, 0.9664], ["Ca", 0.1049, 0.7023, 0.6175], ["Ca", 0.7915, 0.3888, 0.6179], ["O", 0.601, 0.2821, 0.7419], ["O", 0.91, 0.6143, 0.7354], ["O", 0.5883, 0.773, 0.823], ["O", 0.3356, 0.884, 0.6482], ["O", 0.1702, 0.2592, 0.8545], ["O", 0.3153, 0.1116, 0.8506], ["Ca", 0.3866, 0.19, 0.7182], ["O", 0.4157, 0.939, 0.8236], ["Ca", 0.7749, 0.0501, 0.6166], ["Ca", 0.6453, 0.8534, 0.7229], ["O", 0.5461, 0.5922, 0.5929], ["O", 0.7523, 0.76, 0.6991], ["O", 0.4881, 0.0191, 0.9641], ["O", 0.8105, 0.5524, 0.8127], ["O", 0.0703, 0.5975, 0.781], ["Ca", 0.2997, 0.5696, 0.8825], ["Ca", 0.6725, 0.5141, 0.9355], ["O", 0.1436, 0.768, 0.6858], ["O", 0.2428, 0.4146, 0.9163], ["Ca", 0.466, 0.0462, 0.8671], ["Ca", 0.4623, 0.7163, 0.6164], ["Ca", 0.908, 0.2711, 0.6698], ["Ta", 0.4851, 0.173, 0.9415], ["O", 0.6726, 0.1673, 0.6434], ["O", 0.1835, 0.028, 0.6961], ["Ca", 0.8752, 0.9392, 0.672], ["O", 0.0087, 0.1579, 0.647], ["O", 0.6481, 0.3191, 0.9606], ["Ca", 0.8348, 0.4758, 0.7712], ["O", 0.5106, 0.5873, 0.87], ["O", 0.3158, 0.1309, 0.6455], ["Ca", 0.2514, 0.631, 0.6802], ["Ca", 0.368, 0.4868, 0.7266], ["O", 0.8466, 0.1541, 0.963], ["O", 0.6438, 0.4121, 0.8533], ["O", 0.5239, 0.1065, 0.7005], ["O", 0.8544, 0.6503, 0.9639], ["O", 0.2159, 0.6367, 0.7274], ["O", 0.2955, 0.2739, 0.7458], ["O", 0.9801, 0.4857, 0.964], ["Ca", 0.488, 0.6199, 0.7865], ["O", 0.6182, 0.2568, 0.7964], ["O", 0.7893, 0.8556, 0.916], ["O", 0.6821, 0.8349, 0.6408], ["O", 0.6426, 0.0399, 0.7516], ["Ca", 0.1811, 0.3711, 0.8129], ["O", 0.1904, 0.3586, 0.964], ["Ca", 0.6077, 0.7912, 0.8892], ["Ta", 0.2045, 0.9348, 0.6657], ["Ca", 0.476, 0.3445, 0.775], ["Ca", 0.9551, 0.8321, 0.8979], ["O", 0.9994, 0.9982, 0.9628], ["O", 0.9095, 0.9458, 0.5931], ["Ta", 0.1427, 0.0796, 0.8622], ["Ca", 0.7037, 0.5564, 0.7192], ["O", 0.4943, 0.5134, 0.962], ["O", 0.6568, 0.4935, 0.6415], ["O", 0.2498, 0.608, 0.8342], ["Ca", 0.5981, 0.3024, 0.6699], ["Ta", 0.8489, 0.9934, 0.9444], ["Ta", 0.6902, 0.1878, 0.7245], ["O", 0.4658, 0.3965, 0.6936], ["O", 0.2255, 0.2923, 0.593], ["O", 0.4423, 0.8198, 0.8684], ["O", 0.1457, 0.6353, 0.9201], ["O", 0.4749, 0.7417, 0.6927], ["O", 0.4817, 0.3077, 0.9192], ["O", 0.4541, 0.0443, 0.9136], ["O", 0.1506, 0.0455, 0.8979], ["O", 0.9617, 0.1353, 0.9196], ["O", 0.265, 0.5081, 0.768], ["Ca", 0.6734, 0.618, 0.836], ["O", 0.8704, 0.3039, 0.7464], ["Ca", 0.5574, 0.9653, 0.6721], ["Ta", 0.7151, 0.3333, 0.8288], ["O", 0.5665, 0.5666, 0.751], ["Ca", 0.4517, 0.064, 0.6168], ["Ca", 0.4544, 0.3926, 0.6174], ["O", 0.5508, 0.9544, 0.5935], ["Ca", 0.4625, 0.0028, 0.7801], ["O", 0.9867, 0.9054, 0.8545], ["Ca", 0.0975, 0.8199, 0.7264], ["Ca", 0.7727, 0.7092, 0.6176], ["Ca", 0.1141, 0.0659, 0.6162], ["Ca", 0.1319, 0.4041, 0.6182], ["O", 0.1289, 0.3863, 0.6971], ["O", 0.2547, 0.6251, 0.5944], ["O", 0.4317, 0.4349, 0.8124], ["Ca", 0.1916, 0.1898, 0.9327], ["O", 0.8753, 0.2537, 0.5929], ["O", 0.0406, 0.8743, 0.6457], ["Ta", 0.0157, 0.6447, 0.9436], ["O", 0.2063, 0.9164, 0.5941], ["Ta", 0.24, 0.6763, 0.7638], ["Ta", 0.4257, 0.7804, 0.8314], ["Ca", 0.8196, 0.1781, 0.788], ["Ca", 0.9885, 0.484, 0.7166], ["Ca", 0.0301, 0.6024, 0.8231], ["O", 0.9009, 0.3709, 0.8192], ["O", 0.8924, 0.6278, 0.5933], ["Ca", 0.4239, 0.3638, 0.8565], ["O", 0.4089, 0.7713, 0.7859], ["O", 0.345, 0.502, 0.6442], ["Ca", 0.008, 0.3367, 0.9371], ["O", 0.1547, 0.8103, 0.9614], ["O", 0.0214, 0.2059, 0.7881], ["O", 0.3283, 0.1495, 0.9621], ["O", 0.8945, 0.6238, 0.9148], ["O", 0.7837, 0.3416, 0.697], ["Ca", 0.2346, 0.2933, 0.6718], ["Ta", 0.3525, 0.534, 0.9448], ["Ca", 0.3606, 0.8333, 0.937], ["O", 0.2657, 0.8653, 0.7574], ["O", 0.6811, 0.8657, 0.964], ["O", 0.5757, 0.2818, 0.5933], ["Ca", 0.5644, 0.6208, 0.67]]}, "structure_after_r2scan": {"lattice_angstrom": [[9.567, 5.524, 0.0], [-9.567, 5.524, 0.0], [0.0, 0.0, 50.318]], "sites_fractional": [["Ga", 0.9996, 0.4982, 0.5533], ["Ga", 0.1746, 0.8523, 0.5599], ["Ga", 0.982, 0.9881, 0.559], ["Ga", 0.1805, 0.328, 0.559], ["Ga", 0.317, 0.6583, 0.5595], ["Ga", 0.3346, 0.1672, 0.5532], ["Ga", 0.5086, 0.5202, 0.5586], ["Ga", 0.6684, 0.8336, 0.5531], ["Ga", 0.5132, 0.9938, 0.5594], ["Ga", 0.649, 0.322, 0.5592], ["Ga", 0.8495, 0.6618, 0.5589], ["Ga", 0.8415, 0.1861, 0.5587], ["N", 0.1612, 0.6746, 0.5452], ["N", 0.3489, 0.0061, 0.545], ["N", 0.1592, 0.1532, 0.5449], ["N", 0.3349, 0.5027, 0.5452], ["N", 0.4932, 0.8203, 0.5449], ["N", 0.4954, 0.3431, 0.5447], ["N", 0.6839, 0.6734, 0.5446], ["N", 0.8286, 0.0091, 0.5446], ["N", 0.6672, 0.1672, 0.545], ["N", 0.8254, 0.4861, 0.5449], ["N", 0.0025, 0.8348, 0.545], ["N", 0.0165, 0.3396, 0.5445], ["Ga", 0.167, 0.6691, 0.5062], ["Ga", 0.3355, 0.9996, 0.5061], ["Ga", 0.1644, 0.1647, 0.506], ["Ga", 0.3334, 0.5005, 0.5067], ["Ga", 0.4978, 0.8315, 0.506], ["Ga", 0.5005, 0.3358, 0.5059], ["Ga", 0.6692, 0.6666, 0.5058], ["Ga", 0.8338, 0.0025, 0.5059], ["Ga", 0.6665, 0.1666, 0.5067], ["Ga", 0.831, 0.498, 0.506], ["Ga", 0.0005, 0.8336, 0.5066], ["Ga", 0.0024, 0.3332, 0.5058], ["N", 0.0, 0.5, 0.4933], ["N", 0.1667, 0.8333, 0.4933], ["N", 0.0, 0.0, 0.4933], ["N", 0.1667, 0.3333, 0.4933], ["N", 0.3333, 0.6667, 0.4933], ["N", 0.3333, 0.1667, 0.4933], ["N", 0.5, 0.5, 0.4933], ["N", 0.6667, 0.8333, 0.4933], ["N", 0.5, 0.0, 0.4933], ["N", 0.6667, 0.3333, 0.4933], ["N", 0.8333, 0.6667, 0.4933], ["N", 0.8333, 0.1667, 0.4933], ["Ga", 0.0, 0.5, 0.4544], ["Ga", 0.1667, 0.8333, 0.4544], ["Ga", 0.0, 0.0, 0.4544], ["Ga", 0.1667, 0.3333, 0.4544], ["Ga", 0.3333, 0.6667, 0.4544], ["Ga", 0.3333, 0.1667, 0.4544], ["Ga", 0.5, 0.5, 0.4544], ["Ga", 0.6667, 0.8333, 0.4544], ["Ga", 0.5, 0.0, 0.4544], ["Ga", 0.6667, 0.3333, 0.4544], ["Ga", 0.8333, 0.6667, 0.4544], ["Ga", 0.8333, 0.1667, 0.4544], ["N", 0.1667, 0.6667, 0.4417], ["N", 0.3333, 1.0, 0.4417], ["N", 0.1667, 0.1667, 0.4417], ["N", 0.3333, 0.5, 0.4417], ["N", 0.5, 0.8333, 0.4417], ["N", 0.5, 0.3333, 0.4417], ["N", 0.6667, 0.6667, 0.4417], ["N", 0.8333, 1.0, 0.4417], ["N", 0.6667, 0.1667, 0.4417], ["N", 0.8333, 0.5, 0.4417], ["N", 0.0, 0.8333, 0.4417], ["N", 1.0, 0.3333, 0.4417], ["Ga", 0.1667, 0.6667, 0.4028], ["Ga", 0.3333, 1.0, 0.4028], ["Ga", 0.1667, 0.1667, 0.4028], ["Ga", 0.3333, 0.5, 0.4028], ["Ga", 0.5, 0.8333, 0.4028], ["Ga", 0.5, 0.3333, 0.4028], ["Ga", 0.6667, 0.6667, 0.4028], ["Ga", 0.8333, 1.0, 0.4028], ["Ga", 0.6667, 0.1667, 0.4028], ["Ga", 0.8333, 0.5, 0.4028], ["Ga", 0.0, 0.8333, 0.4028], ["Ga", 1.0, 0.3333, 0.4028], ["N", 0.0, 0.5, 0.39], ["N", 0.1667, 0.8333, 0.39], ["N", 0.0, 0.0, 0.39], ["N", 0.1667, 0.3333, 0.39], ["N", 0.3333, 0.6667, 0.39], ["N", 0.3333, 0.1667, 0.39], ["N", 0.5, 0.5, 0.39], ["N", 0.6667, 0.8333, 0.39], ["N", 0.5, 0.0, 0.39], ["N", 0.6667, 0.3333, 0.39], ["N", 0.8333, 0.6667, 0.39], ["N", 0.8333, 0.1667, 0.39], ["Ga", 0.0, 0.5, 0.3511], ["Ga", 0.1667, 0.8333, 0.3511], ["Ga", 0.0, 0.0, 0.3511], ["Ga", 0.1667, 0.3333, 0.3511], ["Ga", 0.3333, 0.6667, 0.3511], ["Ga", 0.3333, 0.1667, 0.3511], ["Ga", 0.5, 0.5, 0.3511], ["Ga", 0.6667, 0.8333, 0.3511], ["Ga", 0.5, 0.0, 0.3511], ["Ga", 0.6667, 0.3333, 0.3511], ["Ga", 0.8333, 0.6667, 0.3511], ["Ga", 0.8333, 0.1667, 0.3511], ["N", 0.1667, 0.6667, 0.3384], ["N", 0.3333, 1.0, 0.3384], ["N", 0.1667, 0.1667, 0.3384], ["N", 0.3333, 0.5, 0.3384], ["N", 0.5, 0.8333, 0.3384], ["N", 0.5, 0.3333, 0.3384], ["N", 0.6667, 0.6667, 0.3384], ["N", 0.8333, 1.0, 0.3384], ["N", 0.6667, 0.1667, 0.3384], ["N", 0.8333, 0.5, 0.3384], ["N", 0.0, 0.8333, 0.3384], ["N", 1.0, 0.3333, 0.3384], ["H", 0.3333, 1.0, 0.3182], ["H", 0.1667, 0.1667, 0.3182], ["H", 0.3333, 0.5, 0.3182], ["H", 0.5, 0.8333, 0.3182], ["H", 0.6667, 0.6667, 0.3182], ["H", 0.6667, 0.1667, 0.3182], ["H", 0.8333, 0.5, 0.3182], ["H", 0.0, 0.8333, 0.3182], ["H", 1.0, 0.3333, 0.3182], ["Ga", 0.994, 0.4961, 0.0016], ["Ga", 0.1652, 0.8326, 0.9989], ["Ga", 0.9976, 0.9985, 0.0001], ["Ga", 0.1669, 0.3369, 0.0002], ["Ga", 0.3298, 0.6663, 0.0028], ["Ga", 0.3305, 0.1642, 0.9994], ["Ga", 0.4995, 0.5018, 0.0], ["Ga", 0.6646, 0.8362, 0.9997], ["Ga", 0.4995, 0.0025, 0.9997], ["Ga", 0.6661, 0.3316, 0.9984], ["Ga", 0.8345, 0.6657, 0.9998], ["Ga", 0.8309, 0.164, 0.9994], ["N", 0.161, 0.6655, 0.0131], ["N", 0.3292, 0.9982, 0.0125], ["N", 0.1655, 0.1672, 0.0118], ["N", 0.3346, 0.5006, 0.0137], ["N", 0.4979, 0.8353, 0.013], ["N", 0.4984, 0.3329, 0.0115], ["N", 0.6671, 0.6682, 0.0118], ["N", 0.8335, 1.0, 0.0133], ["N", 0.667, 0.1679, 0.0125], ["N", 0.8276, 0.4961, 0.0133], ["N", 0.0008, 0.8341, 0.0124], ["N", 0.9982, 0.3315, 0.0128], ["Ga", 0.1655, 0.667, 0.0518], ["Ga", 0.3325, 0.9994, 0.0513], ["Ga", 0.1666, 0.1667, 0.0511], ["Ga", 0.3337, 0.4996, 0.052], ["Ga", 0.5006, 0.8345, 0.0516], ["Ga", 0.5002, 0.3333, 0.0509], ["Ga", 0.667, 0.6672, 0.051], ["Ga", 0.8335, 0.0003, 0.0516], ["Ga", 0.6671, 0.1673, 0.0512], ["Ga", 0.8318, 0.499, 0.0516], ["Ga", 0.0004, 0.8336, 0.0513], ["Ga", 0.9995, 0.3326, 0.0515], ["N", 0.0, 0.5, 0.0643], ["N", 0.1667, 0.8333, 0.0643], ["N", 0.0, 0.0, 0.0643], ["N", 0.1667, 0.3333, 0.0643], ["N", 0.3333, 0.6667, 0.0643], ["N", 0.3333, 0.1667, 0.0643], ["N", 0.5, 0.5, 0.0643], ["N", 0.6667, 0.8333, 0.0643], ["N", 0.5, 0.0, 0.0643], ["N", 0.6667, 0.3333, 0.0643], ["N", 0.8333, 0.6667, 0.0643], ["N", 0.8333, 0.1667, 0.0643], ["Ga", 0.0, 0.5, 0.1032], ["Ga", 0.1667, 0.8333, 0.1032], ["Ga", 0.0, 0.0, 0.1032], ["Ga", 0.1667, 0.3333, 0.1032], ["Ga", 0.3333, 0.6667, 0.1032], ["Ga", 0.3333, 0.1667, 0.1032], ["Ga", 0.5, 0.5, 0.1032], ["Ga", 0.6667, 0.8333, 0.1032], ["Ga", 0.5, 0.0, 0.1032], ["Ga", 0.6667, 0.3333, 0.1032], ["Ga", 0.8333, 0.6667, 0.1032], ["Ga", 0.8333, 0.1667, 0.1032], ["N", 0.1667, 0.6667, 0.116], ["N", 0.3333, 1.0, 0.116], ["N", 0.1667, 0.1667, 0.116], ["N", 0.3333, 0.5, 0.116], ["N", 0.5, 0.8333, 0.116], ["N", 0.5, 0.3333, 0.116], ["N", 0.6667, 0.6667, 0.116], ["N", 0.8333, 1.0, 0.116], ["N", 0.6667, 0.1667, 0.116], ["N", 0.8333, 0.5, 0.116], ["N", 0.0, 0.8333, 0.116], ["N", 1.0, 0.3333, 0.116], ["Ga", 0.1667, 0.6667, 0.1548], ["Ga", 0.3333, 1.0, 0.1548], ["Ga", 0.1667, 0.1667, 0.1548], ["Ga", 0.3333, 0.5, 0.1548], ["Ga", 0.5, 0.8333, 0.1548], ["Ga", 0.5, 0.3333, 0.1548], ["Ga", 0.6667, 0.6667, 0.1548], ["Ga", 0.8333, 1.0, 0.1548], ["Ga", 0.6667, 0.1667, 0.1548], ["Ga", 0.8333, 0.5, 0.1548], ["Ga", 0.0, 0.8333, 0.1548], ["Ga", 1.0, 0.3333, 0.1548], ["N", 0.0, 0.5, 0.1676], ["N", 0.1667, 0.8333, 0.1676], ["N", 0.0, 0.0, 0.1676], ["N", 0.1667, 0.3333, 0.1676], ["N", 0.3333, 0.6667, 0.1676], ["N", 0.3333, 0.1667, 0.1676], ["N", 0.5, 0.5, 0.1676], ["N", 0.6667, 0.8333, 0.1676], ["N", 0.5, 0.0, 0.1676], ["N", 0.6667, 0.3333, 0.1676], ["N", 0.8333, 0.6667, 0.1676], ["N", 0.8333, 0.1667, 0.1676], ["Ga", 0.0, 0.5, 0.2065], ["Ga", 0.1667, 0.8333, 0.2065], ["Ga", 0.0, 0.0, 0.2065], ["Ga", 0.1667, 0.3333, 0.2065], ["Ga", 0.3333, 0.6667, 0.2065], ["Ga", 0.3333, 0.1667, 0.2065], ["Ga", 0.5, 0.5, 0.2065], ["Ga", 0.6667, 0.8333, 0.2065], ["Ga", 0.5, 0.0, 0.2065], ["Ga", 0.6667, 0.3333, 0.2065], ["Ga", 0.8333, 0.6667, 0.2065], ["Ga", 0.8333, 0.1667, 0.2065], ["N", 0.1667, 0.6667, 0.2192], ["N", 0.3333, 1.0, 0.2192], ["N", 0.1667, 0.1667, 0.2192], ["N", 0.3333, 0.5, 0.2192], ["N", 0.5, 0.8333, 0.2192], ["N", 0.5, 0.3333, 0.2192], ["N", 0.6667, 0.6667, 0.2192], ["N", 0.8333, 1.0, 0.2192], ["N", 0.6667, 0.1667, 0.2192], ["N", 0.8333, 0.5, 0.2192], ["N", 0.0, 0.8333, 0.2192], ["N", 1.0, 0.3333, 0.2192], ["H", 0.3333, 1.0, 0.2395], ["H", 0.1667, 0.1667, 0.2395], ["H", 0.3333, 0.5, 0.2395], ["H", 0.5, 0.8333, 0.2395], ["H", 0.6667, 0.6667, 0.2395], ["H", 0.6667, 0.1667, 0.2395], ["H", 0.8333, 0.5, 0.2395], ["H", 0.0, 0.8333, 0.2395], ["H", 1.0, 0.3333, 0.2395], ["O", 0.6658, 0.1813, 0.8493], ["O", 0.4388, 0.684, 0.9202], ["O", 0.7573, 0.087, 0.7016], ["O", 0.009, 0.4929, 0.639], ["Ca", 0.1127, 0.3152, 0.7491], ["O", 0.3173, 0.655, 0.9665], ["Ca", 0.1039, 0.7117, 0.6185], ["Ca", 0.7924, 0.3983, 0.6177], ["O", 0.6135, 0.3095, 0.7432], ["O", 0.9074, 0.6284, 0.7363], ["O", 0.566, 0.7762, 0.8257], ["O", 0.3443, 0.9026, 0.6496], ["O", 0.1742, 0.2746, 0.8573], ["O", 0.3188, 0.125, 0.855], ["Ca", 0.3958, 0.2135, 0.7187], ["O", 0.3977, 0.9422, 0.8271], ["Ca", 0.7749, 0.0606, 0.6169], ["Ca", 0.6548, 0.8569, 0.7226], ["O", 0.5472, 0.5991, 0.5925], ["O", 0.7636, 0.7755, 0.696], ["O", 0.4877, 0.0247, 0.9643], ["O", 0.7783, 0.538, 0.8127], ["O", 0.0629, 0.6098, 0.782], ["Ca", 0.2812, 0.5626, 0.8823], ["Ca", 0.6771, 0.5228, 0.9361], ["O", 0.1337, 0.782, 0.683], ["O", 0.253, 0.4095, 0.916], ["Ca", 0.4619, 0.0459, 0.868], ["Ca", 0.4634, 0.7228, 0.6165], ["Ca", 0.9092, 0.2853, 0.6701], ["Ta", 0.4842, 0.1767, 0.9418], ["O", 0.6777, 0.1773, 0.6439], ["O", 0.1953, 0.0492, 0.6953], ["Ca", 0.8865, 0.9487, 0.6694], ["O", 0.0148, 0.1761, 0.6468], ["O", 0.6466, 0.3225, 0.961], ["Ca", 0.8275, 0.4781, 0.7707], ["O", 0.491, 0.5782, 0.8713], ["O", 0.3206, 0.1467, 0.6438], ["Ca", 0.2497, 0.6552, 0.6813], ["Ca", 0.3806, 0.523, 0.7233], ["O", 0.841, 0.1565, 0.9631], ["O", 0.6184, 0.4056, 0.8542], ["O", 0.5264, 0.1224, 0.7018], ["O", 0.8564, 0.6524, 0.9644], ["O", 0.1973, 0.678, 0.7265], ["O", 0.3109, 0.3096, 0.7446], ["O", 0.9719, 0.4853, 0.9647], ["Ca", 0.4924, 0.6567, 0.7826], ["O", 0.5644, 0.2395, 0.7999], ["O", 0.7799, 0.8618, 0.915], ["O", 0.6853, 0.843, 0.6398], ["O", 0.6418, 0.0576, 0.7536], ["Ca", 0.2, 0.3863, 0.816], ["O", 0.1854, 0.363, 0.964], ["Ca", 0.5959, 0.7889, 0.8864], ["Ta", 0.2101, 0.955, 0.6649], ["Ca", 0.4632, 0.3446, 0.7766], ["Ca", 0.9434, 0.8354, 0.8954], ["O", 0.9908, 0.9978, 0.9625], ["O", 0.912, 0.953, 0.5931], ["Ta", 0.1438, 0.0924, 0.8628], ["Ca", 0.7077, 0.5795, 0.7194], ["O", 0.4938, 0.5151, 0.962], ["O", 0.6612, 0.5025, 0.6404], ["O", 0.2244, 0.6031, 0.8362], ["Ca", 0.6059, 0.3195, 0.6706], ["Ta", 0.8412, 0.9959, 0.9439], ["Ta", 0.6935, 0.1992, 0.7255], ["O", 0.4766, 0.416, 0.693], ["O", 0.2263, 0.3003, 0.5929], ["O", 0.4185, 0.8105, 0.8702], ["O", 0.1359, 0.6108, 0.9218], ["O", 0.4737, 0.7473, 0.6928], ["O", 0.4922, 0.3166, 0.9183], ["O", 0.4503, 0.0472, 0.9144], ["O", 0.1385, 0.0497, 0.8987], ["O", 0.9561, 0.1417, 0.9201], ["O", 0.2748, 0.5475, 0.7615], ["Ca", 0.6184, 0.5899, 0.8334], ["O", 0.876, 0.3162, 0.7466], ["Ca", 0.56, 0.9801, 0.674], ["Ta", 0.6862, 0.3278, 0.8284], ["O", 0.5856, 0.6507, 0.7447], ["Ca", 0.4574, 0.0739, 0.6172], ["Ca", 0.4547, 0.3978, 0.6177], ["O", 0.5524, 0.9609, 0.5937], ["Ca", 0.4569, 0.013, 0.7834], ["O", 0.9916, 0.9196, 0.8534], ["Ca", 0.0996, 0.8298, 0.7253], ["Ca", 0.7738, 0.7164, 0.6167], ["Ca", 0.118, 0.0812, 0.6156], ["Ca", 0.1347, 0.4126, 0.6187], ["O", 0.1392, 0.4146, 0.6973], ["O", 0.2559, 0.6315, 0.5944], ["O", 0.4323, 0.4683, 0.8068], ["Ca", 0.1772, 0.1856, 0.9341], ["O", 0.8749, 0.2615, 0.5923], ["O", 0.0455, 0.8961, 0.6449], ["Ta", 0.0159, 0.6459, 0.9438], ["O", 0.2085, 0.9223, 0.5938], ["Ta", 0.2292, 0.6988, 0.7637], ["Ta", 0.3997, 0.7782, 0.8322], ["Ca", 0.8359, 0.188, 0.787], ["Ca", 0.9845, 0.4976, 0.717], ["Ca", 0.0042, 0.5899, 0.8234], ["O", 0.868, 0.3638, 0.8146], ["O", 0.8948, 0.6333, 0.5932], ["Ca", 0.4271, 0.3578, 0.8749], ["O", 0.3849, 0.7786, 0.7896], ["O", 0.3505, 0.5089, 0.6432], ["Ca", 0.005, 0.3447, 0.9366], ["O", 0.1578, 0.8104, 0.9612], ["O", 0.0459, 0.2368, 0.7884], ["O", 0.3277, 0.156, 0.9619], ["O", 0.9011, 0.6365, 0.915], ["O", 0.7857, 0.3545, 0.6972], ["Ca", 0.2396, 0.3125, 0.6722], ["Ta", 0.3523, 0.5353, 0.9444], ["Ca", 0.3657, 0.8358, 0.9367], ["O", 0.262, 0.8892, 0.7594], ["O", 0.6762, 0.8675, 0.9642], ["O", 0.5778, 0.2867, 0.5932], ["Ca", 0.5703, 0.6342, 0.6688]]}, "definitions": "The barrier for holes is the channel's valence edge less the insulator's, and that for electrons is the insulator's conduction edge less the channel's. By our own rule, the glass's valence edge passes over one filled level for every 20 anions, which in oxides usually puts it 0.2 to 0.7 eV under the highest, and with nitrogen can put it further. Its conduction edge passes over up to as many empty levels that are spread over fewer than ten atoms.", "run_times": ["r²SCAN and HSE06 on the channel's crystal (4 atoms): 11 s on 16 vCPUs (Intel Xeon).", "melt, quench and vibrations of the glass with PET-MAD, 6 runs (115 atoms): 1,773 to 2,283 s each on 4 vCPUs (AMD EPYC).", "r²SCAN relaxation of the glass in the DFT code, 6 runs (115 atoms): 332 to 1,734 s each on 16 vCPUs (Intel Xeon).", "levels of the glass in the DFT code, once with HSE06 and twice with dielectric-dependent PBE0, 6 runs (115 atoms): 503 to 662 s each on 16 vCPUs (Intel Xeon).", "melt and quench of the insulator on the channel with PET-MAD, 10 runs (292 atoms): 1,267 to 3,493 s each on 16 vCPUs (AMD EPYC, Intel Xeon).", "r²SCAN relaxation of the stack in the DFT code, 10 runs (382 atoms): 546 to 2,180 s each on 16 vCPUs (Intel Xeon)."]}